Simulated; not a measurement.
{"formula": "Cs2Ba2US6", "space_group": "C2/m", "property": "relaxed structure and formation energy", "method": {"name": "r²SCAN+rVV10", "program": "dft", "known_error": "On compounds of Pa to Cm in our tests, with or without rVV10, it missed over 50 measured formation enthalpies by 0.07 to 0.08 eV per atom and 147 volumes by 2.2% on average. Its competing phases and elements may have used any of our builds. Put on one zero, their energies agreed within 0.13 meV per atom in nine of ten, but about one magnetic run in fifty ended in another state."}, "notes": ["A learned potential took the relaxation's first steps, and DFT finished it. No distortion of lower symmetry was looked for, except any that an order of spins or orbitals brings, so the crystal may be unstable against one.", "The values with spin–orbit coupling rest on a further run, with no atom moved. All the others leave it out. With Pa to Cm we haven't tested the coupling's effect on the formation energy against measurement, and it can differ much between functionals and between programs.", "The hull is built from a list of measured and predicted phases of these elements, in the same method. Most of those were relaxed by a learned potential and then loosely by DFT, which in a few left the potential's cell as it was.", "In our tests the cohesive energies of Th to Cm missed by up to 1 eV per atom.", "A label such as S1 counts that element's sites, in the structure's order.", "The formation energy is relative to bcc Cs, bcc Ba, α-U and orthorhombic S₈.", "Our list of phases has no other structure of this formula, so none was compared.", "Uranium has no stable isotope, so this crystal is radioactive.", "The gap in r²SCAN+rVV10 is typically 20 to 30% too narrow, by our tests.", "With spin–orbit coupling a gap in r²SCAN+rVV10 is usually too narrow, so it needn't be nearer the real one than the gap without."], "values": {"formation_energy_eV_per_atom": -1.832, "energy_above_hull_meV_per_atom": 59, "cohesive_energy_eV_per_atom": 4.6, "band_gap_eV": 1.27, "gap_is_direct": true, "least_direct_gap_eV": 1.27, "density_g_per_cm3": 4.08, "volume_Å3_per_atom": 35.89, "magnetic_order": "none", "formation_energy_with_spin_orbit_eV_per_atom": -1.849, "band_gap_with_spin_orbit_eV": 1.1, "least_direct_gap_with_spin_orbit_eV": 1.12, "dimensions_of_bonding": 3, "is_polar": false, "nearest_neighbours_Å": {"U–S": 2.57, "Ba–S": 3.11, "Cs–S": 3.47}, "neighbours": {"Cs": "6 S (2 at 3.47, 2 at 3.50 and 2 at 3.71 Å)", "Ba": "6 S (2 at 3.11, 2 at 3.13 and 2 at 3.15 Å) [BaS₆ octahedron, angles 70 to 103°]", "U": "6 S (2 at 2.57 and 4 at 2.58 Å) [US₆ octahedron]", "S1": "1 U at 2.57 Å, 2 Ba at 3.13 Å and 2 Cs at 3.47 Å", "S2": "1 U at 2.58 Å, 2 Ba at 3.11 and 3.15 Å and 2 Cs at 3.50 and 3.71 Å"}, "lowest_mixture_of_other_formulas": [{"formula": "CsBa2US5", "space_group": "Immm", "share_of_atoms": 0.511, "formation_energy_eV_per_atom": -2.034, "structure_is_from": "Alexandria"}, {"formula": "Cs3Ba2US6", "space_group": "C2/m", "share_of_atoms": 0.409, "formation_energy_eV_per_atom": -1.926, "structure_is_from": "Alexandria"}, {"formula": "Cs2S5", "space_group": "P2_12_12_1", "share_of_atoms": 0.08, "formation_energy_eV_per_atom": -0.779, "structure_is_from": "the Materials Project"}], "energy_above_that_mixture_meV_per_atom": 59}, "structure": {"cell": {"a": 7.724, "b": 12.888, "c": 8.351, "beta": 108.25}, "sites": [["Cs", "4g", 0, 0.1796, 0], ["Ba", "4h", 0, 0.3373, 0.5], ["U", "2c", 0, 0, 0.5], ["S", "4i", 0.2059, 0, 0.3111], ["S", "8j", 0.2026, 0.1416, 0.6843]], "relaxed_in": "r²SCAN+rVV10", "before_relaxation": {"source": "a calculated one from the Alexandria database", "space_group": "C2/m", "cell": {"a": 7.806, "b": 13.044, "c": 8.505, "beta": 107.57}, "sites": [["Cs", "4g", 0, 0.1731, 0], ["Ba", "4h", 0, 0.3367, 0.5], ["U", "2c", 0, 0, 0.5], ["S", "4i", 0.2085, 0, 0.3149], ["S", "8j", 0.1984, 0.1409, 0.6811]]}}, "notes_on_the_results": {"notes": ["Through its 6 S, Ba shares edges with 3 Ba and 3 U. Through its 6 S, U shares edges with 6 Ba. That count leaves out Cs.", "No moments survive from a start with parallel spins.", "The band gap is direct, at the zone-boundary point k = (0, 1, 0). The valence bands are as high at the zone-boundary point k = (0.5, 0.5, −0.5), to within 0.01 eV. The conduction bands are as low at the zone-boundary point k = (0, 1, 0.5), to within 0.01 eV. Here k is in the reciprocal axes of the conventional cell."]}, "run_times": {"relaxation_and_ground_state": ["The learned potential PET-OMat, first guess at the structure, which DFT may not use (11 atoms): 9 s on 4 vCPUs (AMD EPYC).", "r²SCAN+rVV10 single point, 2 runs (11 atoms, 3×3×3 k-mesh): 12 s and 21 s (spin-polarised) on 4 vCPUs (AMD EPYC).", "r²SCAN+rVV10 relaxation, 2 runs (11 atoms): 23 s (100 k-points, 2 steps) and 56 s (3×3×3 k-mesh, 8 steps) on 16 vCPUs (AMD EPYC).", "r²SCAN+rVV10 single point with band energies, 2 runs (11 atoms, 3×3×3 k-mesh): 10 s (bands at 45 k-points) and 12 s (bands at 74 k-points) on 16 vCPUs (AMD EPYC).", "r²SCAN+rVV10+SOC single point with band energies, 2 runs (11 atoms, 3×3×3 k-mesh): 11 s (bands at 9 k-points) and 13 s (with a search for the band edges over many further k-points) on 16 vCPUs (AMD EPYC).", "Together these used 36 vCPU-minutes."]}}